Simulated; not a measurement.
{"formula": "Li2TiO3", "space_group": "C2/c", "property": "lattice thermal conductivity", "of": {"temperature_K": 300}, "method": {"name": "the phonons' Boltzmann equation with three-phonon, four-phonon and isotope scattering, and wave-like tunnelling between branches, on forces from r²SCAN", "program": "The DFT code, phono3py 4.13 and FourPhonon 1.3, with our own scripts for the force constants", "known_error": "In our test of r²SCAN near 300 K on 7 crystals with such strongly damped phonons, it was typically a factor of 1.4 from the measured value, and mostly too low."}, "notes": ["The conductivity is a mean over directions, for the perfect lattice as it is at 0 K, whether or not that survives to this temperature.", "The force constants were fitted to the forces in 70 randomly displaced supercells, with Born charges found by perturbation theory with r²SCAN.", "The strongest bonds set the cubic forces' share, which says little of a loosely held atom.", "The carriers' medians are weighted by the heat that each mode carries, and that of the free path needn't be the product of the other two. These medians follow whichever modes still carry the heat, so more scattering can raise them.", "Branches are counted from the lowest at each wavevector.", "The phonons' mesh has 210 wavevectors, and a listed mode's share of the heat is that of all its equivalent wavevectors together. The modes nearest Γ also stand for the longer waves that the mesh misses, so their shares, and those of the lowest frequencies, depend on the mesh. The four-phonon rates are sampled at random, so the lifetime and share of a mode that is scattered mostly that way can be far off.", "Tunnelling between branches is in the conductivity, and is left out of the shares of the heat and of the medians.", "This cell is nearly made up of copies of a smaller one, whose branches it folds together, so tunnelling's share isn't settled. In our test, on structures that a learned potential relaxed and with its forces, practically pure MgO, Si and AlN in cells of 16 to 64 atoms got 11 to 25% less conductivity than in their own cells, and up to 22% of it counted as tunnelling, against under 1%.", "An element's sites are numbered in the order in which the structure lists them.", "Wavevectors q are in the reciprocal axes of the conventional cell.", "The remaining notes are on the crystal's structure and ground state.", "In a wide-gap oxide of Ti, V, Nb, Ta, Mo or W, the gap in r²SCAN is typically 0 to 15% below the measured edge of absorption, by our tests."], "caution": "Some of these results are doubtful; see the notes after them.", "structure": {"cell": {"a": 5.047, "b": 8.761, "c": 9.694, "beta": 100.23}, "sites": [["Li", "4c", 0.25, 0.25, 0], ["Li", "4e", 0, 0.5842, 0.25], ["Li", "8f", 0.2396, 0.4203, 0.4995], ["Ti", "4e", 0, 0.2494, 0.25], ["Ti", "4e", 0, 0.9172, 0.25], ["O", "8f", 0.1057, 0.0842, 0.1365], ["O", "8f", 0.1389, 0.406, 0.1341], ["O", "8f", 0.1401, 0.2371, 0.6364]], "relaxed_in": "r²SCAN", "starting_structure": "a measured one from the Crystallography Open Database"}, "values": {"conductivity_W_per_m_K": 3.0, "conductivity_by_axis_W_per_m_K": {"a": 3.1, "b": 3.4, "c": 2.5}, "isotopically_pure_conductivity_W_per_m_K": 3.0, "conductivity_in_100_nm_grains_W_per_m_K": 2.7, "conductivity_by_axis_within_one_100_nm_grain_W_per_m_K": {"a": 2.9, "b": 3.0, "c": 2.2}, "frequency_below_which_heat_is_carried_in_100_nm_grains_cm-1": {"50%": 118, "90%": 298}, "percent_of_heat_by_the_lowest_three_branches_in_100_nm_grains": 37, "lattice_thermal_diffusivity_mm2_per_s": 0.86, "isochoric_heat_capacity_MJ_per_m3_K": 3.51, "heat_carriers": {"median_free_path_nm": 7.9, "median_speed_km_per_s": 5.0, "median_lifetime_ps": 1.5, "percent_of_heat_capacity_that_carries_half_the_heat": 0.66}, "frequency_below_which_heat_is_carried_cm-1": {"50%": 107, "90%": 260}, "percent_of_heat_by_frequency_cm-1": {"0 to 50": 12, "50 to 100": 33, "100 to 150": 27, "150 to 200": 15, "200 to 250": 3, "250 to 300": 2, "300 to 350": 2, "350 to 400": 2, "over 400": 4}, "percent_of_heat_by_branch": {"1": 10, "2": 27, "3": 5, "4": 5, "5": 5, "6": 17, "7 to 72": 32}, "modes_that_carry_the_most_heat": [{"branch": 2, "at": "q = (0, 1/5, 0)", "equivalent_wavevectors": 2, "frequency_cm-1": 44, "speed_km_per_s": 5.7, "lifetime_ps": 18, "percent_of_heat": 7.0}, {"branch": 2, "at": "q = (0, 1/5, 1/3)", "equivalent_wavevectors": 4, "frequency_cm-1": 75, "speed_km_per_s": 5.5, "lifetime_ps": 5.8, "percent_of_heat": 5.7}, {"branch": 7, "at": "q = (0, 0, 1/3)", "equivalent_wavevectors": 2, "frequency_cm-1": 91, "speed_km_per_s": 7.3, "lifetime_ps": 4.9, "percent_of_heat": 5.5}, {"branch": 2, "at": "q = (1/7, 0, 0)", "equivalent_wavevectors": 2, "frequency_cm-1": 52, "speed_km_per_s": 5.3, "lifetime_ps": 10, "percent_of_heat": 4.6}, {"branch": 2, "at": "q = (1/7, 1/5, 0)", "equivalent_wavevectors": 4, "frequency_cm-1": 66, "speed_km_per_s": 5.0, "lifetime_ps": 5.2, "percent_of_heat": 3.5}, {"branch": 2, "at": "q = (1/7, 0, −1/3)", "equivalent_wavevectors": 2, "frequency_cm-1": 72, "speed_km_per_s": 5.6, "lifetime_ps": 5.4, "percent_of_heat": 3.0}, {"branch": 6, "at": "q = (1/7, 1/5, −1/3)", "equivalent_wavevectors": 4, "frequency_cm-1": 118, "speed_km_per_s": 7.4, "lifetime_ps": 1.5, "percent_of_heat": 2.4}, {"branch": 6, "at": "q = (0, 1/5, 1/3)", "equivalent_wavevectors": 4, "frequency_cm-1": 102, "speed_km_per_s": 6.5, "lifetime_ps": 1.6, "percent_of_heat": 2.2}], "heat_capacity_weighted_anharmonic_linewidth_percent_of_frequency": 7.3, "cubic_forces_at_classical_thermal_displacements_percent_of_harmonic": 15, "four_phonon_percent_of_heat_carrying_phonons_scattering": 22, "tunnelling_percent_of_conductivity": null}, "measured": ["Measured: thermal conductivity 3 W/(m K) (polycrystal, 300 K, laser flash diffusivity and heat capacity)."], "ground_state": {"method": "r²SCAN", "program": "dft", "energy_above_hull_meV_per_atom": 0, "magnetic_order": "none"}, "notes_on_the_results": {"notes": ["The conductivity would be 29% higher without four-phonon scattering, and unchanged in the relaxation-time approximation.", "Our own correction for the longest sound waves, which phono3py's mesh samples poorly, gives 12% of the conductivity.", "The grains' walls are taken to scatter every phonon. The conductivity in grains includes 0.98 W/(m K) of tunnelling, which was calculated again with the walls' scattering added to the modes' widths. The values by axis within one grain include tunnelling.", "Tunnelling isn't calculated again for the mean values without four-phonon scattering and with one isotope of each element, but is held at 0.98 W/(m K).", "By the fitted force constants, the lowest optical mode at Γ is 81 cm⁻¹, moving the atoms mostly along c, with 91% of its kinetic energy on Ti (46% on Ti1 and 45% on Ti2); and the lowest mode of the waves that double the cell, at q = (0, 0, 1/2), is 59 cm⁻¹, moving the atoms mostly along a, with 49% of its kinetic energy on Ti (25% on Ti2 and 24% on Ti1), 40% on O (14% on O3 and 14% on O1) and 10% on Li. A mode can be low because its atoms are heavy, so these shares needn't show which atom is held most loosely.", "At 300 K its phonons are strongly damped. Heat then also shifts their frequencies, which is left out, and can change the value by a third or more.", "A separate calculation of its harmonic spectrum, by frozen waves, found no imaginary mode at its own wavevectors."]}, "run_times": {"this_property": ["Drawing of randomly displaced supercells: 3 s on 4 vCPUs (Intel Xeon).", "r²SCAN single point, 21 runs: from 16 s (72 atoms, 2×2×2 k-mesh) to 72 s (120 atoms, 2×2×2 k-mesh) on 4 vCPUs, summing to 13 min.", "r²SCAN single point, 53 runs: from 5 s (72 atoms, 6 k-points) to 19 s (120 atoms, 2×2×2 k-mesh) on 16 vCPUs, summing to 9.9 min.", "r²SCAN DFPT permittivity and Born charges with their ground state (24 atoms, 50 k-points, further k-points of its own for the field's response): 4 s on one H100 GPU.", "phono3py and FourPhonon, phonon Boltzmann transport with three-phonon scattering and randomly sampled four-phonon processes, after a fit of force constants to given forces (24 atoms, 210 three-phonon q-points): 7.4 min on 16 vCPUs (AMD EPYC).", "Together these used 5.5 vCPU-hours and 4 s of an H100."]}}